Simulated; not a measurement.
{"formula": "Sc2PtCu2", "space_group": "Immm", "property": "Bader charges", "method": {"name": "r²SCAN, with Bader's analysis of the density", "program": "our DFT code", "known_error": "In our tests on over 100 crystals, our DFT code's and VASP's mean charges of an element differed by 0.01 e in the median, and by about 0.3 e at most, in perchlorates, where our DFT code's match a calculation with all the electrons."}, "notes": ["A Bader charge is not an oxidation state: in a salt it's usually smaller, and in an alloy it also counts how the atoms share the space.", "Our own script averages the atoms' charges, and gives any maximum of the density on a bond between two like atoms of a non-metal or metalloid to those atoms.", "Electrons between the atoms, as in an electride, count as an atom's unless the density has a maximum there.", "The values leave out spin–orbit coupling."], "values": {"mean_charges_e": {"Sc": 1.61, "Pt": -1.71, "Cu": -0.76}, "mean_basin_volumes_Å3": {"Sc": 11.0, "Pt": 26.5, "Cu": 17.0}}, "structure": {"cell": {"a": 3.925, "b": 5.778, "c": 7.266}, "sites": [["Sc", "4i", 0, 0, 0.2792], ["Pt", "2b", 0, 0.5, 0.5], ["Cu", "4g", 0, 0.2988, 0]], "relaxed_in": "r²SCAN", "starting_structure": "a calculated one from the Alexandria database"}, "ground_state": {"method": "r²SCAN", "program": "our DFT code", "energy_above_hull_meV_per_atom": 93, "magnetic_order": "none"}, "run_times": {"this_property": ["Our DFT code, r²SCAN single point with Bader charges (5 atoms, 1,215 k-points): 32 s on 4 vCPUs (Intel Xeon)."]}}